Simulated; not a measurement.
{"formula": "CuGa4Al", "space_group": "I4/mcm", "property": "electric field gradients and quadrupole couplings", "method": {"name": "r²SCAN", "program": "dft", "known_error": "In our tests on 74 crystals, 83 quadrupole couplings of various elements lay typically 10% from the measured ones, and within 25% four times in five, though small ones can be far off."}, "caution": "Some of these results are doubtful; see the notes after them.", "structure": {"cell": {"a": 6.253, "c": 10.068}, "sites": [["Cu", "4a", 0, 0, 0.25], ["Ga", "16l", 0.1498, 0.6498, 0.1387], ["Al", "4c", 0, 0, 0]], "relaxed_in": "r²SCAN", "starting_structure": "a calculated one from the Alexandria database"}, "values": {"sites": null}, "ground_state": {"method": "r²SCAN", "program": "dft", "energy_above_hull_meV_per_atom": 88, "magnetic_order": "none"}, "notes_on_the_results": {"notes": ["The gradients are for atoms at rest. Vzz is the tensor's principal value of largest size, in 10²¹ V/m², and η its asymmetry. C_Q is the size of eQVzz/h, for ⁶³Cu, which has spin 3/2 and Q = −220 mb (Stone, IAEA, INDC(NDS)-0833, 2021). None is given as a value, since a gradient at Cu didn't settle.", "The gradient at Cu didn't settle, since its Vzz of about +0.28 changes by 0.17 on a coarser mesh of k-points.", "Vzz at other sites: Ga +0.97 (with η = 0.99, so of unsure sign), Al −1.80.", "At another element's site that isn't called unsure, a coarser mesh of k-points may change the gradient by up to a quarter, or by 0.04 × 10²¹ V/m² where it is small."]}, "run_times": {"this_property": ["r²SCAN single point with electric field gradients (12 atoms, 10×10×10 k-mesh): 11 s on 16 vCPUs (AMD EPYC).", "r²SCAN single point with electric field gradients (12 atoms, 432 k-points): 16 s on 4 vCPUs (AMD EPYC).", "Together these used 4.0 vCPU-minutes."]}}